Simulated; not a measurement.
{"formula": "TaV4Mn5", "space_group": "P4/mmm", "property": "Bader charges", "method": {"name": "r²SCAN, with Bader's analysis of the density", "program": "our DFT code", "known_error": "In our tests on over 100 crystals, our DFT code's and VASP's mean charges of an element differed by 0.01 e in the median, and by about 0.3 e at most, in perchlorates, where our DFT code's match a calculation with all the electrons."}, "notes": ["Sites are numbered by element in the order of the structure's list, and are given only where an element's atoms differ by 0.05 e or more.", "A Bader charge is not an oxidation state: in a salt it's usually smaller, and in an alloy it also counts how the atoms share the space.", "Our own script averages the atoms' charges, and gives any maximum of the density on a bond between two like atoms of a non-metal or metalloid to those atoms.", "Electrons between the atoms, as in an electride, count as an atom's unless the density has a maximum there.", "The values leave out spin–orbit coupling.", "The remaining notes are on the crystal's structure and ground state.", "r²SCAN can give a metal moments that are too large, or that the real one lacks, and can choose the wrong order.", "r²SCAN's large moments on V made several metals' volumes over 5% too large in our tests."], "values": {"mean_charges_e": {"Ta": 0.31, "V": 0.59, "Mn": -0.53}, "charges_of_unlike_sites_e": {"Mn1": -0.6, "Mn2": -0.46, "Mn3": -0.58}, "mean_basin_volumes_Å3": {"Ta": 17.3, "V": 11.5, "Mn": 14.6}}, "structure": {"cell": {"a": 2.958, "c": 15.585}, "sites": [["Ta", "1a", 0, 0, 0], ["V", "2g", 0, 0, 0.2102], ["V", "2g", 0, 0, 0.4036], ["Mn", "1d", 0.5, 0.5, 0.5], ["Mn", "2h", 0.5, 0.5, 0.1177], ["Mn", "2h", 0.5, 0.5, 0.3081]], "relaxed_in": "r²SCAN", "starting_structure": "a calculated one from the Alexandria database"}, "ground_state": {"method": "r²SCAN", "program": "our DFT code", "energy_above_hull_meV_per_atom": 25, "magnetic_order": "antiferromagnetic"}, "run_times": {"this_property": ["Our DFT code, r²SCAN single point with Bader charges (20 atoms, 338 k-points, spin-polarised): 51 s on 16 vCPUs (AMD EPYC)."]}}